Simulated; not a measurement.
{"formula": "SnV2O6", "space_group": "P-31m", "property": "shifts of the vibrations at Γ with pressure", "method": {"name": "harmonic modes at Γ, from force constants by displacements in r²SCAN, in cells with 2% less and more volume, with the shape and atoms relaxed, in the same magnetic order", "program": "The DFT code, with our own scripts for the modes and their slopes", "known_error": "In our only test on a metal, Sb, the slope was nearly twice the measured one, while in 14 insulators without moments, half of 62 measured slopes, all under 10 cm⁻¹ per GPa, were met within 0.4."}, "notes": ["A Grüneisen parameter is −d ln ν/d ln V, and a slope is that times the frequency over the bulk modulus, both at zero pressure and 0 K.", "In our tests, two codes' Grüneisen parameters differed by up to 0.15 for lines above 170 cm⁻¹, and mostly by up to 0.4 for those from 90 to 150, and none under 90 was compared. For a line near 90 cm⁻¹ that pressure softens fast, they were −5.9 and −4.4.", "In our tests on 20 non-magnetic metals in r²SCAN, 1.5 times the k-points along each axis changed the highest line's Grüneisen parameter by 3% or less in 18, and by 10 and 14% in the other two.", "The magnetic order lowers the symmetry, and so splits some lines. Their means are given.", "The k-points can move a metal's low modes far: in our tests a denser mesh raised one by half in one metal, and made a large imaginary one real in another.", "The values leave out spin–orbit coupling.", "The remaining notes are on the crystal's structure and ground state.", "Without a U, r²SCAN can turn an insulating oxide or halide with moments into a metal.", "r²SCAN can give a metal moments that are too large, or that the real one lacks, and can choose the wrong order."], "caution": "Some of these results are doubtful; see the notes after them.", "structure": {"cell": {"a": 4.873, "c": 4.545}, "sites": [["Sn", "1a", 0, 0, 0], ["V", "2d", "1/3", "2/3", 0.5], ["O", "6k", 0.3454, 0, 0.2658]], "relaxed_in": "r²SCAN", "starting_structure": "a calculated one, made by putting other elements into a structure from the Materials Project or the Crystallography Open Database and relaxing it with the learned potential PET-OMat"}, "values": {"highest_mode_slope_cm-1_per_GPa": 5.8, "highest_mode_gruneisen_parameter": 1.75, "least_gruneisen_parameter_of_modes_from_50_cm-1": -0.29, "modes": [{"frequency_cm-1": 139, "symmetry": "A2g", "allowed_in": "neither Raman nor infrared", "gruneisen_parameter": 4.0, "slope_cm-1_per_GPa": 2.5, "kinetic_energy_and_motion": "V 100%"}, {"frequency_cm-1": 206, "symmetry": "A2u", "allowed_in": "infrared", "gruneisen_parameter": -0.29, "slope_cm-1_per_GPa": -0.3, "kinetic_energy_and_motion": "O 52%, Sn 45%"}, {"frequency_cm-1": 250, "symmetry": "Eu", "allowed_in": "infrared", "gruneisen_parameter": 1.79, "slope_cm-1_per_GPa": 2.0, "kinetic_energy_and_motion": "Sn 61%, V 30%"}, {"frequency_cm-1": 279, "symmetry": "Eg", "allowed_in": "Raman", "gruneisen_parameter": 0.16, "slope_cm-1_per_GPa": 0.2, "kinetic_energy_and_motion": "O 76%, V 24%"}, {"frequency_cm-1": 292, "symmetry": "Eu", "allowed_in": "infrared", "gruneisen_parameter": 1.54, "slope_cm-1_per_GPa": 2.0, "kinetic_energy_and_motion": "O 70%, V 29%"}, {"frequency_cm-1": 377, "symmetry": "Eg", "allowed_in": "Raman", "gruneisen_parameter": 1.23, "slope_cm-1_per_GPa": 2.1, "kinetic_energy_and_motion": "V 69%, O 31%"}, {"frequency_cm-1": 396, "symmetry": "A2u", "allowed_in": "infrared", "gruneisen_parameter": 1.38, "slope_cm-1_per_GPa": 2.4, "kinetic_energy_and_motion": "O 47%, V 35%, Sn 18%"}, {"frequency_cm-1": 432, "symmetry": "Eu", "allowed_in": "infrared", "gruneisen_parameter": 1.19, "slope_cm-1_per_GPa": 2.3, "kinetic_energy_and_motion": "O 95%; stretches V–O"}, {"frequency_cm-1": 438, "symmetry": "A1g", "allowed_in": "Raman", "gruneisen_parameter": 0.58, "slope_cm-1_per_GPa": 1.1, "kinetic_energy_and_motion": "O 100%"}, {"frequency_cm-1": 447, "symmetry": "A2g", "allowed_in": "neither Raman nor infrared", "gruneisen_parameter": 1.51, "slope_cm-1_per_GPa": 3.0, "kinetic_energy_and_motion": "O 100%; stretches V–O"}, {"frequency_cm-1": 473, "symmetry": "A1u", "allowed_in": "neither Raman nor infrared", "gruneisen_parameter": 1.89, "slope_cm-1_per_GPa": 4.0, "kinetic_energy_and_motion": "O 100%; stretches V–O"}, {"frequency_cm-1": 479, "symmetry": "Eg", "allowed_in": "Raman", "gruneisen_parameter": 1.24, "slope_cm-1_per_GPa": 2.6, "kinetic_energy_and_motion": "O 97%; stretches V–O"}, {"frequency_cm-1": 578, "symmetry": "Eu", "allowed_in": "infrared", "gruneisen_parameter": 2.56, "slope_cm-1_per_GPa": 6.6, "kinetic_energy_and_motion": "O 95%; stretches V–O"}, {"frequency_cm-1": 595, "symmetry": "Eg", "allowed_in": "Raman", "gruneisen_parameter": 2.02, "slope_cm-1_per_GPa": 5.4, "kinetic_energy_and_motion": "O 97%; stretches V–O"}, {"frequency_cm-1": 598, "symmetry": "A2u", "allowed_in": "infrared", "gruneisen_parameter": 1.91, "slope_cm-1_per_GPa": 5.1, "kinetic_energy_and_motion": "O 70%, V 30%; stretches V–O"}, {"frequency_cm-1": 736, "symmetry": "A1g", "allowed_in": "Raman", "gruneisen_parameter": 1.75, "slope_cm-1_per_GPa": 5.8, "kinetic_energy_and_motion": "O 100%; stretches V–O"}], "bulk_modulus_GPa": 224, "percent_change_of_axes_for_1_percent_of_volume": {"a": 0.29, "c": 0.41}}, "ground_state": {"method": "r²SCAN", "program": "dft", "energy_above_hull_meV_per_atom": 52, "magnetic_order": "ferromagnetic"}, "notes_on_the_results": {"notes": ["In frozen waves, with the same functional and other k-points, the mode nearest to the one at 206 cm⁻¹ lies at 191, so that frequency is doubtful.", "If it's really a metal, free electrons largely hide the infrared lines.", "Its harmonic spectrum, by frozen waves, has a mode of 445i cm⁻¹ at M, so the crystal may distort at 0 K, and all of this is for the undistorted structure. r²SCAN can invent an imaginary mode in a magnetic metal: in our test it gave a stable ferromagnet (hcp Co) a large one, in two programs.", "The remaining notes are on the crystal's structure and ground state.", "A distortion to a lower symmetry strains the crystal by up to 1.2% and shifts atoms by up to 0.06 Å, which is averaged out in the structure that is given."]}, "run_times": {"this_property": ["r²SCAN relaxation in a fixed cell, 7 runs (18 atoms, 500 k-points, spin-polarised): from 23 s (1 step) to 75 s (5 steps) on 16 vCPUs (AMD EPYC), summing to 6.4 min.", "r²SCAN finite-difference Γ-point phonons with their ground state, 3 runs (18 atoms, 500 k-points, spin-polarised): 18 to 26 min each on 16 vCPUs (AMD EPYC), summing to 70 min.", "Together these used 20 vCPU-hours."]}}